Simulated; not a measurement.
{"material": "amorphous Ti₄₉Nb₃₀Si₁₄W₇ oxide", "family": "optical oxide films and glasses", "design": {"base": "Ti", "second": "W", "second_percent": 7, "third": "Si", "third_percent": 14, "fourth": "Nb", "fourth_percent": 30}, "nominal_atomic_percent": {"Nb": 9.32, "O": 68.94, "Si": 4.35, "Ti": 15.22, "W": 2.17}, "method": "One cell of this glass, which learned potentials quenched from the melt and DFT then relaxed. One cell's values scatter about the glass's. Springs kept the hot anions from pairing. So fast a quench leaves more disorder than a real glass has, and the composition may really crystallise or unmix. VASP then calculated the cells in r²SCAN+rVV10 at one k-point, without spin. A cell counts as relaxed if no force is over 0.15 eV/Å. A learned potential proposes how the ions follow a strain or a field, and directions in which it slides are pinned. That can leave one cell's modulus a fifth too high. The moduli are Voigt's averages, an upper bound. Neighbours are counted within 1.32 times the cation's usual distance to its three nearest anions, and their means are over the cations. The mean bond length averages each kind of bond's median. The formation energy is from the elements' crystals and molecules, whose runs had their own cutoff and k-meshes, with no correction. The electrons' responses are plain r²SCAN's. The spectrum is of independent electrons on a finer mesh, with the empty bands raised by HSE06's shift. Tauc's line is fitted where α is 30,000 to 200,000 per cm, and no gap is given where it ends well below the cells' lowest transitions. The index is at 633 nm, from ε∞ in a finite field, with that spectrum's dispersion.", "check_against_measurements": {"summary": "Against measurements on dense films and bulk glasses of oxides and oxynitrides, this method's mean error, and its root-mean-square error in a change, were: density 1% low and 5% (45 cases); Young's modulus 18% low and 21% (29 cases); index 1% high and 3% (34 cases); dielectric constant κ 3% low and 37% (76 cases); Tauc gap 13% low and 23% (31 cases, and 1 with no value). Over amorphous materials of all sorts, they were 1% high and 2% for 50 bond lengths, and 1% high and 13% for 53 coordination numbers. No formation energy or thermal conductivity was compared.", "properties": {"density": {"bar": "met", "least_change_taken_as_resolved": "12%"}, "Young's modulus": {"bar": "missed, with an error in a change of 21% (23% among films), against a bar of 11% and 64% for predicting no change", "least_change_taken_as_resolved": "26%"}, "refractive index": {"bar": "missed, with an error in a change of 4.1% among films, against a bar of 3.5% and 19% for predicting no change", "least_change_taken_as_resolved": "7%"}, "dielectric constant κ": {"bar": "missed, with an error in a change of 37% (45% among films), against a bar of 15% and 90% for predicting no change", "least_change_taken_as_resolved": "57%"}, "Tauc gap": {"bar": "missed, with an error in a change of 23%, against a bar of 9% and 39% for predicting no change", "least_change_taken_as_resolved": "26%"}, "mean bond length": {"bar": "missed, with an error in a change of 2.7% among films, against a bar of 2% and 22% for predicting no change", "least_change_taken_as_resolved": "4%"}, "mean coordination number": {"bar": "missed, with an error in a change of 13% (15% among films), against a bar of 10% and 69% for predicting no change", "least_change_taken_as_resolved": "17%"}}}, "atoms_in_the_cell": {"Nb": 8, "O": 67, "Si": 4, "Ti": 15, "W": 3}, "density_g_per_cm3": 4.363, "youngs_modulus_gpa": 98.291, "mean_coordination": 5.333, "mean_bond_length_angstrom": 1.889, "formation_energy_ev_per_atom": -2.98, "static_dielectric_constant": 20.591, "refractive_index": 2.228, "tauc_gap_ev": 4.004, "bulk_modulus_gpa": 84.04, "shear_modulus_gpa": 37.657, "electronic_dielectric_constant": 4.694, "hse06_gap_between_levels_at_gamma_ev": 3.964, "failures": [], "structure_from_the_learned_potential": {"cubic_cell_side_angstrom": 10.665, "positions_angstrom": {"Nb": [[3.615, 4.377, 5.479], [8.003, 1.371, 4.356], [5.273, 2.268, 2.677], [3.108, 0.136, 4.725], [3.51, 4.301, 8.711], [1.301, 4.444, 0.085], [7.5, 1.452, 7.432], [0.731, 1.834, 2.684]], "O": [[9.161, 5.234, 1.893], [1.376, 7.798, 2.768], [7.835, 10.08, 4.226], [4.527, 3.271, 4.374], [0.173, 5.95, 3.808], [4.496, 0.778, 3.631], [0.015, 8.725, 1.181], [10.466, 6.799, 7.314], [6.939, 1.495, 2.688], [1.746, 2.899, 9.048], [7.837, 3.075, 0.299], [6.66, 1.56, 5.608], [3.096, 9.425, 2.695], [8.365, 9.064, 8.988], [10.662, 3.421, 3.539], [3.492, 0.772, 6.392], [7.956, 7.559, 6.997], [10.001, 0.992, 4.074], [7.966, 5.035, 8.965], [2.089, 1.686, 3.957], [9.001, 5.58, 5.407], [6.808, 5.693, 0.648], [9.902, 9.668, 6.568], [8.804, 7.367, 0.366], [5.47, 8.959, 3.598], [5.163, 10.09, 0.853], [1.428, 2.968, 1.318], [9.009, 1.567, 6.241], [3.723, 5.602, 7.155], [8.168, 10.362, 0.691], [0.172, 8.637, 9.153], [10.265, 4.031, 9.976], [3.953, 6.285, 4.854], [1.143, 0.08, 2.007], [6.363, 7.777, 9.823], [2.714, 7.958, 7.921], [6.621, 5.331, 6.667], [2.259, 10.628, 8.839], [6.891, 1.122, 9.647], [0.05, 4.175, 7.038], [6.963, 7.036, 4.653], [2.076, 5.406, 9.125], [5.254, 7.868, 7.123], [4.144, 2.013, 9.05], [8.113, 3.298, 4.027], [0.852, 1.525, 7.122], [5.485, 4.144, 2.245], [5.012, 9.951, 8.995], [6.756, 8.154, 1.758], [3.012, 5.338, 2.634], [6.969, 10.363, 7.362], [0.818, 5.941, 0.929], [10.173, 0.352, 10.089], [9.616, 1.813, 1.492], [3.327, 3.241, 7.033], [4.674, 1.841, 1.008], [1.326, 10.168, 5.041], [5.304, 4.888, 8.994], [1.722, 7.012, 5.617], [4.414, 7.18, 1.347], [6.549, 3.043, 7.767], [9.018, 2.02, 8.749], [3.589, 8.945, 5.382], [2.402, 8.855, 0.376], [9.058, 7.825, 3.136], [3.463, 4.336, 0.125], [1.873, 4.591, 5.022]], "Si": [[7.638, 6.367, 5.945], [7.158, 7.259, 0.449], [1.576, 9.172, 1.792], [6.66, 4.612, 8.133]], "Ti": [[0.014, 2.916, 8.245], [2.69, 1.461, 7.944], [10.656, 0.443, 5.794], [1.988, 6.355, 3.836], [10.203, 7.03, 2.058], [5.159, 0.82, 10.072], [6.319, 8.888, 8.357], [9.486, 9.245, 10.472], [8.353, 4.714, 0.114], [0.216, 5.735, 6.01], [9.329, 4.546, 3.618], [1.965, 8.938, 9.278], [7.394, 8.467, 3.596], [4.359, 5.258, 1.456], [9.511, 8.346, 7.669]], "W": [[3.641, 7.475, 6.401], [8.721, 1.307, 0.035], [4.722, 8.84, 2.003]]}}, "structure_relaxed_by_dft": {"cubic_cell_side_angstrom": 10.676, "positions_angstrom": {"Nb": [[3.606, 4.365, 5.47], [8.023, 1.378, 4.37], [5.285, 2.271, 2.667], [3.124, 0.107, 4.727], [3.515, 4.319, 8.717], [1.305, 4.444, 0.094], [7.505, 1.444, 7.444], [0.739, 1.84, 2.702]], "O": [[9.17, 5.239, 1.89], [1.378, 7.81, 2.772], [7.851, 10.099, 4.241], [4.534, 3.28, 4.357], [0.175, 5.958, 3.79], [4.475, 0.805, 3.62], [0.028, 8.732, 1.176], [10.474, 6.802, 7.33], [6.953, 1.495, 2.698], [1.741, 2.902, 9.065], [7.82, 3.072, 0.291], [6.668, 1.559, 5.635], [3.093, 9.448, 2.711], [8.39, 9.048, 9.007], [10.662, 3.429, 3.552], [3.492, 0.757, 6.399], [7.965, 7.584, 6.993], [10.008, 1.011, 4.083], [7.98, 5.058, 8.978], [2.082, 1.69, 3.982], [9.012, 5.608, 5.408], [6.833, 5.699, 0.653], [9.935, 9.68, 6.581], [8.817, 7.396, 0.393], [5.477, 9.011, 3.603], [5.16, 10.085, 0.828], [1.437, 2.98, 1.333], [9.022, 1.55, 6.251], [3.718, 5.601, 7.147], [8.192, 10.374, 0.708], [0.188, 8.653, 9.17], [10.274, 4.023, 10.002], [3.932, 6.287, 4.838], [1.14, 0.088, 2.003], [6.372, 7.793, 9.839], [2.705, 7.965, 7.925], [6.64, 5.339, 6.675], [2.261, 10.645, 8.875], [6.91, 1.097, 9.651], [0.038, 4.183, 7.049], [6.956, 7.047, 4.649], [2.071, 5.411, 9.132], [5.251, 7.862, 7.134], [4.151, 2.011, 9.047], [8.108, 3.311, 4.035], [0.854, 1.532, 7.138], [5.486, 4.155, 2.236], [5.028, 9.967, 8.971], [6.744, 8.158, 1.767], [2.988, 5.31, 2.635], [7.03, 10.346, 7.367], [0.809, 5.95, 0.927], [10.174, 0.348, 10.075], [9.638, 1.83, 1.484], [3.315, 3.248, 7.046], [4.708, 1.843, 0.986], [1.327, 10.185, 5.023], [5.306, 4.909, 9.003], [1.712, 7.013, 5.624], [4.395, 7.177, 1.385], [6.574, 3.05, 7.799], [9.03, 2.037, 8.757], [3.59, 8.931, 5.376], [2.429, 8.867, 0.386], [9.061, 7.834, 3.15], [3.458, 4.334, 0.127], [1.857, 4.591, 5.038]], "Si": [[7.641, 6.386, 5.944], [7.17, 7.271, 0.458], [1.58, 9.19, 1.794], [6.67, 4.626, 8.147]], "Ti": [[0.014, 2.92, 8.257], [2.697, 1.461, 7.953], [0.004, 0.456, 5.804], [1.996, 6.364, 3.827], [10.219, 7.043, 2.066], [5.166, 0.812, 10.071], [6.339, 8.886, 8.354], [9.498, 9.258, 10.492], [8.369, 4.705, 0.111], [0.219, 5.741, 6.019], [9.327, 4.553, 3.614], [1.978, 8.948, 9.296], [7.402, 8.488, 3.602], [4.348, 5.257, 1.463], [9.534, 8.356, 7.682]], "W": [[3.635, 7.464, 6.414], [8.733, 1.317, 0.037], [4.722, 8.852, 2.007]]}}, "run_times": ["melt and quench on the learned potential PET-MAD-S 1.6 (with VASP's single points, to correct its pressure), 6 runs (96 to 103 atoms): 6,608 to 9,292 s each on 4 vCPUs (AMD EPYC).", "r²SCAN+rVV10 relaxation in VASP, 6 runs (96 to 103 atoms): 449 to 1,200 s each on 16 vCPUs (AMD EPYC, Intel Xeon).", "r²SCAN response to a field in VASP, 4 runs (96 to 100 atoms): 1,950 to 4,177 s each on 16 vCPUs (AMD EPYC, Intel Xeon).", "r²SCAN response to a field in VASP (again, by damped steps, as the Born charges had missed their sum rule), 3 runs (96 to 100 atoms): 2,463 to 6,486 s each on 16 vCPUs (AMD EPYC, Intel Xeon).", "r²SCAN+rVV10 force constants in VASP, 4 runs (96 to 100 atoms): 755 to 1,253 s each on 16 vCPUs (AMD EPYC, Intel Xeon).", "r²SCAN+rVV10 elastic constants in VASP, 6 runs (96 to 103 atoms): 1,020 to 2,108 s each on 16 vCPUs (AMD EPYC).", "HSE06 levels in VASP, 4 runs (96 to 100 atoms): 176 to 1,144 s each on 16 vCPUs (AMD EPYC, Intel Xeon).", "r²SCAN optical spectrum in VASP, 4 runs (96 to 100 atoms): 500 to 1,302 s each on 16 vCPUs (AMD EPYC, Intel Xeon)."]}